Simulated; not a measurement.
{"title": "Selective deposition: H₂ [hydrogen] on what Mo(CO)₆ [hexacarbonylmolybdenum] leaves on hydroxylated monoclinic ZrO₂(-111), with 4.5 bridging OH per nm²", "notation": "A star marks what is bound to the surface. CO is carbonyl. Where an atom is called the face's, it may be the fragment's.", "series": [{"series": "Selective deposition: H₂ [hydrogen] on what Mo(CO)₆ [hexacarbonylmolybdenum] leaves on each surface", "what_changes": "the surface"}, {"series": "Selective deposition: H₂ [hydrogen] on what each precursor leaves on hydroxylated monoclinic ZrO₂(-111), with 4.5 bridging OH per nm²", "what_changes": "the precursor"}, {"series": "Selective deposition: each co-reactant on what Mo(CO)₆ [hexacarbonylmolybdenum] leaves on hydroxylated monoclinic ZrO₂(-111), with 4.5 bridging OH per nm²", "what_changes": "the co-reactant"}], "method": {"slab": "The slab was cut from the bulk crystal, with 3 trilayers, of which the lowest is held. Water was split on it, at places that were sought with the learned potential PET-MAD and ranked in r²SCAN+rVV10. Its back has the same ending, which is held too. It carries the product of the fastest first reaction that was found, Mo(CO)₆ → Mo(CO)₅* + CO. For this record DFT relaxed all but the 45 held atoms of the slab's 137 (MoZr₃₆C₅H₁₂O₈₃), in a periodic cell of 11.97 by 12.18 Å at 114° (1.33 nm²) that is 30 Å high.", "dft": "Plane-wave PAW DFT, with a cutoff of 540 eV (around which the plane waves fade out), the Γ point alone, Gaussian smearing of 0.01 eV and a dipole correction. Each gas is one molecule in a box, at the same cutoff. Structures were converged on r²SCAN+rVV10's own forces, to 0.03 eV/Å unless a doubt says otherwise, by our optimiser, in which a learned potential only chooses the next point. Each energy is then a single point with a search for lower electronic states, magnetic ones included. The values in HSE06-D3(BJ), optB88-vdW, rev-vdW-DF2 and ωB97M-V are such single points on r²SCAN+rVV10's structures, and not those methods' own minima or saddles.", "search_for_poses": "The bound state is the lowest unreacted one that the searches for reactions met, so only places near the reacting sites were tried.", "search_for_reactions": "The sorts of reaction were chosen by rule, from the molecule's groups and the face's sites. Each was searched with the potential PET-MAD (PET-MAD-S 1.6, learned from r²SCAN without spin), with D3(BJ) added, from many docked starts at a few sites of each kind, by climbing from half-made bonds and by driving them. A second search with a learned potential proposed further paths. DFT followed the likeliest paths of the likeliest sorts, going by their tops and by how firmly their products are held. A product is its own path's, and a lower one may lie at another site. A saddle has a negative curvature in DFT, and was followed down on both sides. No barrier was searched for between the gas, the bound state and a path's own start. A lower path, or another reaction altogether, may exist.", "warnings": "The optimiser's points go through the program's interface for dynamics, which can warn of a trajectory's energy whenever the search jumps to an unrelated structure. A real change of electronic state at a given structure shows against its single point, and is then listed as a doubt.", "states": "All of these are r²SCAN+rVV10's, unless a key names another method. An atom's number is its place in the cell, and a bonded neighbour is any atom within about 1.3 times the sum of the covalent radii, which at a saddle can be a mere contact. Energies count from the surface before the step, with any arriving gas far away. An imaginary wavenumber is from DFT's curvature along a direction that the optimiser's model gave, so its size is a lower limit. A slab's gap and edges are those of the whole thin slab at its k-points, surface states and underside included, so they aren't the material's own. Where a molecule has no bound empty level, its LUMO is a state of its box. The dipole is the whole cell's, and is positive where its positive end is on top. Lists of vibrations hold the other atoms still, and so can give a smaller imaginary one. Positions are those of the molecule and the atoms that hold it, with the vacuum along +z."}, "known_errors": ["This method's transition states missed our check against measurements: r²SCAN+rVV10 put 18 of 19, mostly of small molecules on silicon and metals, lower against the gas than experiments do, and was off by 0.38 eV on average (76% of their mean size, or 3.7 decades in a rate at 250 °C), and rev-vdW-DF2 by 0.30 eV (59%). A second check judged r²SCAN+rVV10's mean errors by pass marks that we fixed beforehand. Its measurements are mostly of small molecules, and its desorptions mostly of weakly bound ones, near 200 K. The 55 free-energy barriers to desorption from metals were 22% off, mostly too high, which passes, but is no better than guessing one value for all (rev-vdW-DF2 was 30% off, mostly too low, and misses). Without Au and Ag r²SCAN+rVV10's error is 32%, which would miss. The 31 on bare oxides and graphite were 18% off, which passes (rev-vdW-DF2 was 29% off, and misses). The 20 prefactors of desorption were 1.5 decades off, mostly too high, which only just passes, but is no better than guessing one value for all. The 16 free-energy barriers to a first reaction on metals were 26% off, mostly too low, which misses (rev-vdW-DF2 was 26% off, mostly too low, and misses). The 14 free-energy barriers to a layer's decomposition on metals were 51% off, mostly too high, which misses, and is no better than guessing one value for all (rev-vdW-DF2 was 50% off, and misses). The worst was four times too high, in a perfect layer that left its fragments no free site, and 3 more layers gave no value. The 10 chances that a precursor reacts at a collision were 4.2 decades off, too high in 8, which misses, and is no better than guessing one value for all (rev-vdW-DF2 was 4.0 decades off, too high in 8, and misses). About half of those references are our estimates from the dose that saturates a face, whereas the calculation is for its best site. The 12 chances that H₂ or CH₄ reacts at a collision with a metal were 1.6 decades off, too high in 12, which passes (rev-vdW-DF2 was 1.0 decades off, too high in 10, and passes). The 43 full layers' densities were 27% off, which misses. On metals the outcome was right for 42 of 43 molecules that react on heating, and 18 of 27 that leave whole, which misses. Another 5 of its slowest cases hadn't ended. No rate was checked for a precursor of Mo, Ru or Hf, on a native oxide, or for any precursor on a layer.", "In r²SCAN+rVV10, 39 bound states moved by 0.02 eV on average (1% of the binding), and by 0.2 eV at most. The tops of 34 fastest reactions moved by 0.11 eV (11% of the barrier): four were lower by 0.1 to 0.5 eV, and three were higher, the worst by 0.8 and 1.2 eV. Once a slower reaction's top fell by 0.5 eV, which made it the fastest. Both searches share their potentials and their rules for sites, so they can miss the same path.", "Outside the rates, energies are electronic ones, extrapolated to no smearing, with no zero-point, thermal or entropy terms and no spin–orbit coupling. They hold for this slab and coverage, and the slab's size wasn't varied for this case.", "The face is one ideal slab, without steps, defects or impurities other than any that its description names, and it carries one such molecule in each cell.", "These are calculated steps on ideal slabs, and no forecast of whether or where a film grows, even where the methods agree. A rule that we built on such steps called 22 of 50 published cases of selective deposition rightly (44%), where always saying “no selectivity” gets 25."], "doubts": ["Some of these results are doubtful; see the notes after them."], "binding": {"value": {"quantity": "adsorption energy, which is negative where it binds. With its sign turned it's the barrier to desorption, if none lies in the way of adsorption", "eV": {"r²SCAN+rVV10": -0.21, "HSE06-D3(BJ)": -0.22, "optB88-vdW": -0.2, "rev-vdW-DF2": -0.16, "ωB97M-V": -0.23}, "agreement": "The slab's 5 methods with dispersion agree on the sign, and span 0.07 eV, or 33% of r²SCAN+rVV10's value."}, "held_by": "no bond or hydrogen bond, going by distances", "shortest_distances_Å": {"its H to the face's Zr": 2.6}, "states": {"the surface alone": {"bonded_neighbours_Å": {"Zr101": "O80 1.98, O106 2.05, O95 2.08, O112 2.11, O110 2.20, O90 2.29"}, "bader_charges_e": {"Zr101": 2.64}, "gap_eV": {"r²SCAN+rVV10": 2.62, "HSE06-D3(BJ)": 3.32}, "band_edges_from_the_vacuum_eV": {"r²SCAN+rVV10": {"highest_filled": -6.04, "lowest_empty": -3.42}, "HSE06-D3(BJ)": {"highest_filled": -6.39, "lowest_empty": -3.06}}, "dipole_e_Å": -0.55}, "the free molecule": {"bonded_neighbours_Å": {"H138": "H139 0.74", "H139": "H138 0.74"}, "bader_charges_e": {"H138": 0.0, "H139": 0.0}, "homo_lumo_gap_eV": {"r²SCAN+rVV10": 10.91, "HSE06-D3(BJ)": 11.49}}, "the bound molecule": {"bonded_neighbours_Å": {"Zr101": "O80 1.99, O106 2.05, O95 2.08, O112 2.11, O110 2.21, O90 2.30", "H138": "H139 0.75", "H139": "H138 0.75"}, "bader_charges_e": {"Zr101": 2.64, "H138": 0.02, "H139": -0.02, "sum over the atoms from the gas": 0.0}, "gap_eV": {"r²SCAN+rVV10": 2.62, "HSE06-D3(BJ)": 3.33}, "dipole_e_Å": -0.53}}, "vibrations": {"method": "r²SCAN+rVV10, harmonic, with imaginary wavenumbers written as negative", "moving_atoms": "H2", "zero_point_energy_less_the_reactants_eV": 0.1, "wavenumbers_per_cm": [4266, 707, 364, 316, 219, 194]}, "positions_Å": "O80 4.52 2.87 12.43; O90 2.45 3.75 13.69; O95 6.56 3.90 14.18; Zr101 4.58 3.27 14.38; O106 4.19 5.24 14.76; O110 5.81 1.49 14.82; O112 3.31 1.76 15.12; H138 5.04 3.96 16.84; H139 5.14 3.22 16.93"}, "reactions": [{"sort": "displacement of the whole fragment from the face", "equation": "Mo(CO)₅* + H₂ → Mo(CO)₅(H₂), which leaves the face", "reacting_bonds": {"where_the_path's_search_began": "at the grafted Mo", "bonds_to_form": ["Mo127–H139"], "bonds_to_break": ["Mo127–O119"], "pairs_that_the_search_drew_together": ["Mo127–H138"], "bonds_free_to_break_or_stay": ["H138–H139"]}, "outcome": "One saddle was found on the path.", "values": [{"quantity": "barrier, from the bound molecule to the highest saddle", "eV": {"r²SCAN+rVV10": 0.99, "HSE06-D3(BJ)": 1.05, "optB88-vdW": 0.99, "rev-vdW-DF2": 0.96, "ωB97M-V": 0.97}, "agreement": "The slab's 5 methods with dispersion span 0.09 eV, or 9% of r²SCAN+rVV10's value."}, {"quantity": "energy of the highest saddle, from the reactants apart", "eV": {"r²SCAN+rVV10": 0.78, "HSE06-D3(BJ)": 0.83, "optB88-vdW": 0.79, "rev-vdW-DF2": 0.79, "ωB97M-V": 0.74}, "agreement": "The slab's 5 methods with dispersion agree on the sign, and span 0.09 eV, or 12% of r²SCAN+rVV10's value."}, {"quantity": "reaction energy with all the products on the surface, from the reactants apart", "eV": {"r²SCAN+rVV10": 0.44, "HSE06-D3(BJ)": 0.5, "optB88-vdW": 0.49, "rev-vdW-DF2": 0.45, "ωB97M-V": 0.33}, "agreement": "The slab's 5 methods with dispersion agree on the sign, and span 0.17 eV, or 39% of r²SCAN+rVV10's value."}, {"quantity": "reaction energy with the by-product in the gas, from the reactants apart", "eV": {"r²SCAN+rVV10": 1.17, "HSE06-D3(BJ)": 1.32, "optB88-vdW": 1.2, "rev-vdW-DF2": 0.96, "ωB97M-V": 1.03}, "agreement": "The slab's 5 methods with dispersion agree on the sign, and span 0.36 eV, or 31% of r²SCAN+rVV10's value."}, {"quantity": "desorption energy of the by-product, which includes the surface's relaxation afterwards, with no barrier searched for", "eV": {"r²SCAN+rVV10": 0.72, "HSE06-D3(BJ)": 0.81, "optB88-vdW": 0.72, "rev-vdW-DF2": 0.51, "ωB97M-V": 0.7}, "agreement": "The slab's 5 methods with dispersion agree on the sign, and span 0.30 eV, or 42% of r²SCAN+rVV10's value."}], "notes": ["HSE06-D3(BJ)'s values are less sure, since the program warned of the path's end and the leaving gas (dispersion reference change)."], "states": [{"state": "the path's start", "is": "a minimum", "energy_eV": -0.12, "lengths_Å": {"Mo127–H139": 4.07, "Mo127–O119": 2.25, "Mo127–H138": 4.42, "H138–H139": 0.75}, "other_bonds_since_the_reactants": "Zr103–O135 formed"}, {"state": "the saddle", "is": "a saddle", "energy_eV": 0.78, "lengths_Å": {"Mo127–H139": 2.49, "Mo127–O119": 2.97, "Mo127–H138": 2.54, "H138–H139": 0.76}, "angles_deg": {"O119–Mo127–H139": 61, "H138–H139–Mo127": 85}, "imaginary_wavenumber_per_cm": 207, "bonded_neighbours_Å": {"O119": "H125 0.96, Zr97 2.10", "Mo127": "C136 1.94, C132 2.00, C134 2.02, C128 2.06, C130 2.08", "H138": "H139 0.76", "H139": "H138 0.76"}, "bader_charges_e": {"O119": -1.24, "Mo127": 1.44, "H138": 0.04, "H139": -0.05}, "gap_eV": {"r²SCAN+rVV10": 2.65, "HSE06-D3(BJ)": 3.39}, "dipole_e_Å": -0.26, "other_bonds_since_the_reactants": "Zr103–O135 formed"}, {"state": "the path's end", "is": "a minimum", "energy_eV": 0.44, "lengths_Å": {"Mo127–H139": 1.96, "Mo127–O119": 3.67, "Mo127–H138": 2.02, "H138–H139": 0.81}, "bonded_neighbours_Å": {"O119": "H125 0.96, Zr97 2.08", "Mo127": "H139 1.96, H138 2.02, C136 1.99, C132 2.01, C134 2.02, C128 2.07, C130 2.07", "H138": "H139 0.81, Mo127 2.02", "H139": "H138 0.81, Mo127 1.96"}, "bader_charges_e": {"O119": -1.25, "Mo127": 1.4, "H138": 0.1, "H139": -0.11}, "gap_eV": {"r²SCAN+rVV10": 3.33, "HSE06-D3(BJ)": 4.07}, "dipole_e_Å": -0.04, "other_bonds_since_the_reactants": "Zr103–O135 formed"}, {"state": "the surface after the step", "is": "a minimum", "bonded_neighbours_Å": {"O119": "H125 0.96, Zr97 2.19, Zr103 2.36"}, "bader_charges_e": {"O119": -1.26}, "gap_eV": {"r²SCAN+rVV10": 4.43, "HSE06-D3(BJ)": 5.56}, "band_edges_from_the_vacuum_eV": {"r²SCAN+rVV10": {"highest_filled": -6.52, "lowest_empty": -2.09}, "HSE06-D3(BJ)": {"highest_filled": -7.22, "lowest_empty": -1.66}}, "dipole_e_Å": 0.0, "other_bonds_since_the_reactants": "Zr103–O119 formed"}, {"state": "the leaving gas", "is": "a molecule of MoC₅H₂O₅", "lengths_Å": {"Mo127–H139": 1.95, "Mo127–H138": 1.95, "H138–H139": 0.8}, "bonded_neighbours_Å": {"Mo127": "H139 1.95, H138 1.95, C136 1.99, C132 2.05, C130 2.05, C134 2.05, C128 2.05", "H138": "H139 0.80, Mo127 1.95", "H139": "H138 0.80, Mo127 1.95"}, "bader_charges_e": {"Mo127": 1.36, "H138": -0.02, "H139": -0.02}, "homo_lumo_gap_eV": {"r²SCAN+rVV10": 3.45, "HSE06-D3(BJ)": 4.19}}], "vibrations_at_its_top": {"method": "r²SCAN+rVV10, harmonic, with imaginary wavenumbers written as negative", "moving_atoms": "C5H3MoO6", "zero_point_energy_less_the_reactants_eV": 0.08, "wavenumbers_per_cm": [4110, 3778, 2122, 2052, 1998, 1962, 1924, 737, 678, 646, 614, 608, 592, 564, 558, 537, 500, 485, 472, 455, 453, 439, 425, 385, 379, 369, 365, 339, 264, 206, 191, 154, 146, 128, 111, 84, 77, 69, 62, 53, 46, 30, 25, 19, -240]}, "positions_Å": {"the saddle": "Zr97 7.72 2.08 14.35; Zr100 10.24 -0.39 14.44; Zr103 10.74 3.57 14.73; O119 7.90 2.80 16.31; H125 7.28 3.50 16.55; Mo127 8.91 1.60 18.83; C128 8.09 -0.05 19.75; O129 7.74 -0.99 20.31; C130 7.99 2.92 20.13; O131 7.56 3.66 20.89; C132 9.96 0.38 17.63; O133 10.65 -0.28 16.98; C134 9.90 3.08 17.88; O135 10.56 3.84 17.31; C136 10.38 1.45 20.09; O137 11.26 1.36 20.83; H138 6.73 1.55 17.54; H139 6.54 1.19 18.18", "the surface after the step": "Zr97 7.77 2.08 14.33; Zr103 10.62 3.54 14.79; O119 8.65 3.14 16.03; H125 8.20 3.89 16.43"}}, {"sort": "displacement of the fragment's CO", "equation": "Mo(CO)₅* + H₂ → Mo(CO)₄(H₂)* + CO", "reacting_bonds": {"where_the_path's_search_began": "at the grafted Mo", "bonds_to_form": ["Mo127–H139"], "bonds_to_break": ["Mo127–C134"], "pairs_that_the_search_drew_together": ["Mo127–H138"], "bonds_free_to_break_or_stay": ["H138–H139"]}, "outcome": "Two saddles were found on the path.", "values": [{"quantity": "barrier, from the bound molecule to the highest saddle", "eV": {"r²SCAN+rVV10": 1.18, "HSE06-D3(BJ)": 1.14, "optB88-vdW": 1.19, "rev-vdW-DF2": 1.21, "ωB97M-V": 1.06}, "agreement": "The slab's 5 methods with dispersion span 0.15 eV, or 13% of r²SCAN+rVV10's value."}, {"quantity": "energy of the highest saddle, from the reactants apart", "eV": {"r²SCAN+rVV10": 0.97, "HSE06-D3(BJ)": 0.92, "optB88-vdW": 0.99, "rev-vdW-DF2": 1.05, "ωB97M-V": 0.83}, "agreement": "The slab's 5 methods with dispersion agree on the sign, and span 0.22 eV, or 23% of r²SCAN+rVV10's value."}, {"quantity": "reaction energy with all the products on the surface, from the reactants apart", "eV": {"r²SCAN+rVV10": 0.86, "HSE06-D3(BJ)": 0.78, "optB88-vdW": 0.91, "rev-vdW-DF2": 0.94, "ωB97M-V": 0.67}, "agreement": "The slab's 5 methods with dispersion agree on the sign, and span 0.27 eV, or 31% of r²SCAN+rVV10's value."}, {"quantity": "reaction energy with the by-product in the gas, from the reactants apart", "eV": {"r²SCAN+rVV10": 1.11, "HSE06-D3(BJ)": 1.01, "optB88-vdW": 1.14, "rev-vdW-DF2": 1.1, "ωB97M-V": 0.82}, "agreement": "The slab's 5 methods with dispersion agree on the sign, and span 0.32 eV, or 29% of r²SCAN+rVV10's value."}, {"quantity": "desorption energy of the by-product, which includes the surface's relaxation afterwards, with no barrier searched for", "eV": {"r²SCAN+rVV10": 0.25, "HSE06-D3(BJ)": 0.23, "optB88-vdW": 0.23, "rev-vdW-DF2": 0.16, "ωB97M-V": 0.16}, "agreement": "The slab's 5 methods with dispersion agree on the sign, and span 0.09 eV, or 36% of r²SCAN+rVV10's value."}], "notes": ["Where two minima follow each other on the path, the saddle between them wasn't located. They can differ in conformation or in bonding.", "HSE06-D3(BJ)'s values are less sure, since the program warned of the path's end and the surface after the step (dispersion reference change)."], "states": [{"state": "saddle 2", "is": "a saddle", "energy_eV": 0.97, "lengths_Å": {"Mo127–H139": 2.8, "Mo127–C134": 3.79, "Mo127–H138": 2.57, "H138–H139": 0.75}, "angles_deg": {"C134–Mo127–H139": 53, "H138–H139–Mo127": 64}, "imaginary_wavenumber_per_cm": 86, "bonded_neighbours_Å": {"Mo127": "C128 1.90, C136 1.95, C132 1.99, C130 2.05, O119 2.20", "C134": "O135 1.12, Zr103 2.54", "H138": "H139 0.75", "H139": "H138 0.75"}, "bader_charges_e": {"Mo127": 1.45, "C134": 1.17, "H138": -0.01, "H139": 0.01}, "gap_eV": {"r²SCAN+rVV10": 2.38, "HSE06-D3(BJ)": 3.21}, "dipole_e_Å": -0.46, "other_bonds_since_the_reactants": "Zr103–C134 formed"}, {"state": "the path's end", "is": "a minimum", "energy_eV": 0.86, "lengths_Å": {"Mo127–H139": 2.04, "Mo127–C134": 4.03, "Mo127–H138": 2.05, "H138–H139": 0.78}, "bonded_neighbours_Å": {"Mo127": "C128 1.93, C136 1.96, C132 2.00, C130 2.05, H139 2.04, H138 2.05, O119 2.27", "C134": "O135 1.13, Zr103 2.55", "H138": "H139 0.78, Mo127 2.05", "H139": "H138 0.78, Mo127 2.04"}, "bader_charges_e": {"Mo127": 1.43, "C134": 1.17, "H138": -0.01, "H139": -0.01}, "gap_eV": {"r²SCAN+rVV10": 2.35, "HSE06-D3(BJ)": 3.22}, "dipole_e_Å": -0.41, "other_bonds_since_the_reactants": "Zr103–C134 formed"}, {"state": "the surface after the step", "is": "a minimum", "lengths_Å": {"Mo127–H139": 2.03, "Mo127–H138": 2.05, "H138–H139": 0.79}, "bonded_neighbours_Å": {"Mo127": "C128 1.93, C136 1.96, C132 1.99, C130 2.07, H139 2.03, H138 2.05, O119 2.26", "H138": "H139 0.79, Mo127 2.05", "H139": "H138 0.79, Mo127 2.03"}, "bader_charges_e": {"Mo127": 1.43, "H138": -0.01, "H139": -0.02}, "gap_eV": {"r²SCAN+rVV10": 2.76, "HSE06-D3(BJ)": 3.53}, "band_edges_from_the_vacuum_eV": {"r²SCAN+rVV10": {"highest_filled": -5.84, "lowest_empty": -3.07}, "HSE06-D3(BJ)": {"highest_filled": -6.24, "lowest_empty": -2.71}}, "dipole_e_Å": -0.57}]}], "rates": {"about": "Rates are by transition-state theory, from each named method's energies on r²SCAN+rVV10's structures, with a value for each temperature. The spread is the range of the methods' logarithms. rev-vdW-DF2 and optB88-vdW are close kin, so their agreement shows little. Gases are ideal, with their translation, rigid rotation, symmetry number and spin. Calculated vibrations are r²SCAN+rVV10's harmonic ones, of the whole molecule and of the surface's light atoms that it engages. A small imaginary one counts as real, and any under 50 cm⁻¹ is raised to that. Every site is taken to cover 0.2 nm², to match the calculated one, to ignore its neighbours and to trap each molecule that strikes it while it's empty. Desorption follows from that by detailed balance. “At once” marks a constant over kT/h, about 10¹³ s⁻¹, where this theory fails and no spread is given. A reaction's rate is how fast an unreacted site is converted for good, if that were its only reaction. A product can fall back until its by-product leaves, or until a further step uses it up, which is assumed to take a second. Only the time that a site spends unreacted is counted, so a rate can exceed that step's. The rate includes the wait for a molecule, so it can't exceed the collisions, and methods that all reach that limit may still differ on the barrier. Tunnelling, other conformers and a weakly bound molecule's free gliding are left out, so the spread isn't the whole error. These are single steps on an ideal face, and not rates of growth.", "celsius": [150, 250, 350, 450], "gas_pressure_Pa": 10, "log10_collisions_with_a_site_per_second": [5.3, 5.2, 5.2, 5.1], "the_whole_molecule": {"vibrations": "calculated", "entropy_of_adsorption_J_per_mol_K_at_250_C_and_1_bar": -98, "desorption": {"log10_rate_constant_per_second": {"r²SCAN+rVV10": [12.8, "at once", "at once", "at once"], "rev-vdW-DF2": ["at once", "at once", "at once", "at once"], "optB88-vdW": ["at once", "at once", "at once", "at once"], "HSE06-D3(BJ)": [12.7, 13.0, "at once", "at once"], "ωB97M-V": [12.6, 12.9, 13.1, "at once"]}}, "log10_share_of_sites_taken_if_it_did_not_react": {"r²SCAN+rVV10": [-7.6, -7.9, -8.1, -8.2], "rev-vdW-DF2": [-8.1, -8.3, -8.4, -8.5], "optB88-vdW": [-7.7, -8.0, -8.2, -8.3], "HSE06-D3(BJ)": [-7.5, -7.8, -8.0, -8.1], "ωB97M-V": [-7.4, -7.7, -7.9, -8.1], "spread": [0.7, 0.6, 0.5, 0.4]}}, "reactions": [{"equation": "Mo(CO)₅* + H₂ → Mo(CO)₅(H₂), which leaves the face", "vibrations": "calculated", "over_its_transition_state_from_the_bound_molecule": {"log10_prefactor_per_second_at_250_C": 12.5, "arrhenius_activation_energy_eV_at_250_C": {"r²SCAN+rVV10": 0.97, "rev-vdW-DF2": 0.94, "optB88-vdW": 0.98, "HSE06-D3(BJ)": 1.04, "ωB97M-V": 0.96}, "log10_rate_constant_per_second": {"r²SCAN+rVV10": [0.9, 3.1, 4.6, 5.7], "rev-vdW-DF2": [1.3, 3.4, 4.9, 5.9], "optB88-vdW": [0.9, 3.1, 4.6, 5.7], "HSE06-D3(BJ)": [0.2, 2.5, 4.1, 5.3], "ωB97M-V": [1.1, 3.3, 4.8, 5.8], "spread": [1.1, 0.9, 0.8, 0.6]}}, "log10_reverse_rate_constant_per_second": {"r²SCAN+rVV10": [9.5, 10.2, 10.7, 11.1], "rev-vdW-DF2": [9.4, 10.1, 10.6, 11.0], "optB88-vdW": [9.8, 10.5, 10.9, 11.3], "HSE06-D3(BJ)": [9.6, 10.3, 10.7, 11.1], "ωB97M-V": [8.5, 9.4, 10.1, 10.5], "spread": [1.3, 1.1, 0.8, 0.8]}, "desorption_of_its_by_product": {"log10_prefactor_per_second_at_250_C": 18.2, "arrhenius_activation_energy_eV_at_250_C": {"r²SCAN+rVV10": 0.62, "optB88-vdW": 0.62, "HSE06-D3(BJ)": 0.71, "ωB97M-V": 0.6}, "log10_rate_constant_per_second": {"r²SCAN+rVV10": [10.8, 12.2, "at once", "at once"], "rev-vdW-DF2": ["at once", "at once", "at once", "at once"], "optB88-vdW": [10.8, 12.2, "at once", "at once"], "HSE06-D3(BJ)": [9.7, 11.3, 12.4, 13.2], "ωB97M-V": [11.0, 12.4, "at once", "at once"]}}, "log10_chance_that_a_colliding_molecule_reacts_before_it_leaves": {"r²SCAN+rVV10": [-11.9, -10.0, -8.6, -7.6], "rev-vdW-DF2": [-12.1, -10.1, -8.7, -7.7], "optB88-vdW": [-12.1, -10.1, -8.7, -7.7], "HSE06-D3(BJ)": [-12.8, -10.5, -9.1, -8.0], "ωB97M-V": [-11.5, -9.6, -8.3, -7.4], "spread": [1.3, 0.9, 0.8, 0.6]}, "log10_rate_per_site_per_second_if_it_were_the_only_reaction": {"r²SCAN+rVV10": [-6.7, -4.7, -3.4, -2.5], "rev-vdW-DF2": [-6.8, -4.9, -3.6, -2.6], "optB88-vdW": [-6.9, -4.9, -3.6, -2.6], "HSE06-D3(BJ)": [-7.6, -5.3, -3.9, -2.9], "ωB97M-V": [-6.2, -4.4, -3.1, -2.2], "spread": [1.4, 0.9, 0.8, 0.7]}}, {"equation": "Mo(CO)₅* + H₂ → Mo(CO)₄(H₂)* + CO", "vibrations": "calculated", "over_its_transition_state_from_the_bound_molecule": {"log10_prefactor_per_second_at_250_C": 14.3, "log10_rate_constant_per_second": {"r²SCAN+rVV10": [0.4, 3.1, 4.9, 6.2], "rev-vdW-DF2": [0.0, 2.7, 4.6, 5.9], "optB88-vdW": [0.3, 3.0, 4.8, 6.1], "HSE06-D3(BJ)": [0.9, 3.4, 5.2, 6.4], "ωB97M-V": [1.8, 4.2, 5.8, 7.0], "spread": [1.8, 1.5, 1.2, 1.1]}}, "log10_rate_per_site_per_second_if_it_were_the_only_reaction": {"r²SCAN+rVV10": [-7.5, -5.2, -3.6, -2.5], "rev-vdW-DF2": [-8.3, -5.9, -4.2, -3.0], "optB88-vdW": [-8.0, -5.6, -4.0, -2.8], "HSE06-D3(BJ)": [-6.6, -4.4, -3.0, -1.9], "ωB97M-V": [-5.5, -3.5, -2.1, -1.1], "spread": [2.8, 2.4, 2.1, 1.9]}}]}, "notes_on_the_results": {"doubts": ["Every OH bridges two Zr, whereas half of those on the like face of HfO₂ are terminal, so the two differ in their sites as well as their cation.", "The fragment is taken as given. By r²SCAN+rVV10 at 250 °C and 10 Pa it forms at 10^-4.2 s⁻¹ for each site.", "D3's coefficients for Mo switch near these structures, by a step of about 0.10 eV for each such atom, so HSE06-D3(BJ)'s values are less sure."]}, "run_times": ["r²SCAN+rVV10 relaxation, with the learned potential PET-MAD choosing the steps, 11 runs (126 to 139 atoms): 80 to 1,671 s each on 16 vCPUs (AMD EPYC, Intel Xeon).", "r²SCAN+rVV10 single point, with a search for lower electronic states, 19 runs (126 to 139 atoms): 92 to 627 s each on 16 vCPUs (AMD EPYC, Intel Xeon).", "r²SCAN+rVV10 relaxation of a molecule in the DFT code, with the learned potential PET-MAD choosing the steps, 3 runs (2 to 13 atoms): 13 to 104 s each on 8 vCPUs (AMD EPYC, Intel Xeon).", "r²SCAN+rVV10 single point of a molecule in the DFT code, with a search for lower electronic states, 3 runs (2 to 13 atoms): 18 to 193 s each on 8 vCPUs (AMD EPYC, Intel Xeon).", "search for the step's paths with the learned potential PET-MAD and D3(BJ) (139 atoms): 5,372 s on 16 vCPUs (Intel Xeon).", "first guesses at the step's saddles with the learned potential PET-MAD and D3(BJ), 2 runs (139 atoms): 414 to 642 s each on 16 vCPUs (AMD EPYC, Intel Xeon).", "searches for saddles and their ends with a learned potential, and not DFT, 6 runs (139 atoms): 34 to 296 s each on one shared H100.", "turning groups about their bonds, with no energies, 2 runs: 2 to 3 s each on 4 vCPUs (AMD EPYC, Intel Xeon).", "checks of the proposed structures with the learned potential PET-MAD and D3(BJ), 2 runs (139 atoms): 232 to 305 s each on 8 vCPUs (AMD EPYC, Intel Xeon).", "search for the step's paths with the learned potential PET-MAD and D3(BJ) (139 atoms): 5,166 s on 32 vCPUs (AMD EPYC).", "r²SCAN+rVV10 search for saddles and their ends in the DFT code, with the learned potential PET-MAD choosing the steps, 2 runs (139 atoms): 2,282 to 6,754 s each on 32 vCPUs (Intel Xeon).", "anneals by molecular dynamics, and relaxations with a learned potential, and not DFT, 2 runs (126 to 137 atoms): 46 to 56 s each on one shared H100.", "rev-vdW-DF2 single point of a molecule in the DFT code, with a search for lower electronic states, 3 runs (2 to 13 atoms): 10 to 42 s each on 8 vCPUs (AMD EPYC, Intel Xeon).", "optB88-vdW single point of a molecule in the DFT code, with a search for lower electronic states, 3 runs (2 to 13 atoms): 10 to 41 s each on 8 vCPUs (AMD EPYC, Intel Xeon).", "HSE06-D3(BJ) single point of a molecule in the DFT code, with a search for lower electronic states, 2 runs (2 atoms): 9 to 20 s each on 8 vCPUs (AMD EPYC, Intel Xeon).", "ωB97M-V single point of a molecule in the DFT code, with a search for lower electronic states, 2 runs (2 atoms): 25 to 78 s each on 8 vCPUs (AMD EPYC, Intel Xeon).", "rev-vdW-DF2 single point, with a search for lower electronic states (137 atoms): 283 s on 16 vCPUs (Intel Xeon).", "optB88-vdW single point, with a search for lower electronic states (137 atoms): 216 s on 16 vCPUs (Intel Xeon).", "HSE06-D3(BJ) single point, with a search for lower electronic states (137 atoms): 616 s on 16 vCPUs (Intel Xeon).", "ωB97M-V single point, with a search for lower electronic states (137 atoms): 1,606 s on 16 vCPUs (AMD EPYC).", "rev-vdW-DF2 single points on 5 structures in the DFT code, with a search for lower electronic states (139 atoms): 387 s on 16 vCPUs (AMD EPYC).", "optB88-vdW single points on 5 structures in the DFT code, with a search for lower electronic states (139 atoms): 272 s on 16 vCPUs (AMD EPYC).", "HSE06-D3(BJ) single points on 5 structures in the DFT code, with a search for lower electronic states (139 atoms): 6,284 s on 16 vCPUs (Intel Xeon).", "ωB97M-V single points on 5 structures in the DFT code, with a search for lower electronic states (139 atoms): 14,005 s on 16 vCPUs (Intel Xeon).", "HSE06-D3(BJ) single point of a molecule in the DFT code, with a search for lower electronic states (13 atoms): 33 s on 16 vCPUs (AMD EPYC).", "ωB97M-V single point of a molecule in the DFT code, with a search for lower electronic states (13 atoms): 288 s on 16 vCPUs (Intel Xeon).", "rev-vdW-DF2 single points on 4 structures in the DFT code, with a search for lower electronic states (139 atoms): 857 s on 16 vCPUs (Intel Xeon).", "optB88-vdW single points on 4 structures in the DFT code, with a search for lower electronic states (139 atoms): 686 s on 16 vCPUs (Intel Xeon).", "HSE06-D3(BJ) single points on 4 structures in the DFT code, with a search for lower electronic states (139 atoms): 1,831 s on 16 vCPUs (AMD EPYC).", "a run of the DFT code that needed more memory (139 atoms): 5,073 s on 16 vCPUs (Intel Xeon).", "ωB97M-V single points on 4 structures in the DFT code, with a search for lower electronic states (139 atoms): 8,101 s on 32 vCPUs (Intel Xeon).", "r²SCAN+rVV10 force constants by finite differences in the DFT code, 12 runs (126 to 139 atoms): 146 to 1,031 s each on 16 vCPUs (AMD EPYC, Intel Xeon).", "r²SCAN+rVV10 force constants by finite differences in the DFT code, 3 runs (2 to 13 atoms): 25 to 508 s each on 8 vCPUs (AMD EPYC)."]}